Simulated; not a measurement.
{"formula": "PdCuZn6", "space_group": "R-3m", "property": "electric field gradients and quadrupole couplings", "method": {"name": "r²SCAN", "program": "dft", "known_error": "In our tests on 74 crystals, 83 quadrupole couplings of various elements lay typically 10% from the measured ones, and within 25% four times in five, though small ones can be far off."}, "caution": "Some of these results are doubtful; see the notes after them.", "structure": {"cell": {"a": 4.244, "c": 20.835}, "sites": [["Pd", "3a", 0, 0, 0], ["Cu", "3b", 0, 0, 0.5], ["Zn", "6c", 0, 0, 0.1272], ["Zn", "6c", 0, 0, 0.2512], ["Zn", "6c", 0, 0, 0.3776]], "relaxed_in": "r²SCAN", "starting_structure": "a calculated one from the Alexandria database"}, "values": {"sites": null}, "ground_state": {"method": "r²SCAN", "program": "dft", "energy_above_hull_meV_per_atom": 65, "magnetic_order": "none"}, "notes_on_the_results": {"notes": ["The gradients are for atoms at rest. Vzz is the tensor's principal value of largest size, in 10²¹ V/m², and η its asymmetry. C_Q is the size of eQVzz/h, for ⁶³Cu, which has spin 3/2 and Q = −220 mb (Stone, IAEA, INDC(NDS)-0833, 2021). A site's number counts its element's sites in the structure's order. None is given as a value, since a gradient at Cu didn't settle.", "The gradient at Cu didn't settle, since its Vzz of about −0.31 changes by 0.17 on a coarser mesh of k-points.", "Vzz at other sites: Pd +0.02, Zn1 −1.02, Zn2 +0.06, Zn3 +1.01. Vzz at Pd and Zn2 is unsure, since it changes much with the k-points.", "At another element's site that isn't called unsure, a coarser mesh of k-points may change the gradient by up to a quarter, or by 0.04 × 10²¹ V/m² where it is small."]}, "run_times": {"this_property": ["r²SCAN single point with electric field gradients (8 atoms, 4,000 k-points): 27 s on 16 vCPUs (Intel Xeon).", "r²SCAN single point with electric field gradients (8 atoms, 1,728 k-points): 72 s on 4 vCPUs (Intel Xeon).", "Together these used 12 vCPU-minutes."]}}